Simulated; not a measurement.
{"film": "amorphous In–Sn oxide (In:Sn = 1:1)", "defect": "an oxygen vacancy", "series": "Oxygen vacancies in amorphous In–Sn oxide (In:Sn = 1:1), from site to site", "method": "Plane-wave PAW DFT in our DFT code, at the one k-point (¼, ¼, ¼) and at the film's own fixed lattice. r²SCAN found the structures, with the middle of a smooth cutoff at 330 eV in the searches and then at 540 eV. HSE06, DD-PBE0 and HISS are single points at those structures, at 510 eV. DD-PBE0 has 1/ε∞ = 0.252 of exact exchange, by the film's calculated ε∞, and HISS is a double range-separated hybrid. An even number of electrons was relaxed without spin, and then tested for a lower magnetic state in r²SCAN, but in the hybrids only at saddles with a narrow gap. \"HSE06, relaxed\" is no single point, but has each structure converged again in HSE06. At each charge DFT relaxed starting structures about the site, and for a full shell that stayed there a learned potential proposed more. The lowest form at the site was taken, which needn't be the lowest in the cell. Where hops were searched, it then settled, step by step, into any lower minimum that it reaches with its electrons kept, either over less than 0.2 eV or, if that minimum is no hop away, by a way no higher than its lowest hop. Values are for the settled form unless they say otherwise. A vacancy lies at that O site of the perfect film which is left over when all O are matched to those by the least movement, so it can move while trapped electrons stay on some of the same metals. An ionised one often settles at another site, and its main level then includes that move. Annealing, which wasn't done, would let an ionised one find lower sites and the glass close up further about it, and so raise its levels. Where no other start held two electrons, some moved metals or an O by 1 to 3 Å to make room for them, and how fast such a form arises is unknown. A formation energy has the Fermi level at the conduction edge, counts O from ½O₂ and H from ½H₂ at rest, and has Kumagai and Oba's correction for a charge's images. A level (q/q′) is the Fermi level at which those charges tie. Levels are counted from the same method's conduction edge in the perfect cell, with its atoms at rest, so a negative one is in the gap and a positive one in the band. That edge is at Γ, from a 2×2×2 mesh. Electrons that spread over more than a quarter of the atoms are the band's, and give no value. Atoms' shares and charges, lengths and harmonic wavenumbers are r²SCAN's. A free energy adds the ideal gas and three modes for each atom that comes or goes, and no other change in the film's vibrations or edges. To see whether the glass itself had relaxed, each full shell's form was undone, with any missing O put back in the best of up to 25 holes. A form one hop away wasn't, and may include such a gain. It's the end of one of the lowest few hops, and others may end lower. A metal counts as bonded to O and to H within 2.65 and 2.45 Å for In and 2.6 and 2.35 Å for Sn. A bond to O is broken or made if it passes that by 0.15 Å on both sides. Coordinates are in Å from the O, the vacant site, the H or the middle of two H.", "film's_making": "The film is modelled by 6 cubic and periodic cells of 154 atoms, with no surface and no hydrogen of their own. They're fully oxidised (In at +3, Sn at +4), so no cation dopes them, and they have no carriers. A learned potential cooled each from a melt, at 30 K/ps from 1,900 to 700 K, at no pressure. Its cations began mixed at random, and cells so small can't show whether they would separate. 1 more of this film's cells was dropped for beginning to crystallise. r²SCAN relaxed the cells to zero pressure, though a cube keeps a shear stress, mostly of 1 to 2 GPa, and aged them: it put a vacancy (neutral, and +2) or a proton at each O, or a hydride beside each metal atom, relaxed, undid that and relaxed again, and kept forms that were over 0.04 eV lower with no O–O or metal–metal bond. A wider search can still find lower ones. A sputtered or ALD film isn't made so, and its structure may differ.", "known_errors": "A random sample of defects was repeated, across some tens of amorphous oxides of In or Sn with various other cations. At the same structures, 34 r²SCAN levels differed in VASP by 0.03 eV, and 70 formation energies by 0.05 (root mean squares; 2 and 4% of the gap). From each method's conduction edge, 136 levels lay on average 0.53 eV higher in r²SCAN than in the RPA with G₀W₀'s edge, and 0.38 higher in HSE06 (20 and 14% of G₀W₀'s gap). DD-PBE0's and HISS's differed from the RPA's by 2 and 4% of it (root mean squares), though their gaps are 19 and 23% wider. None of those was a one-electron level, or that of a hydroxyl's own search. The following tests are of the same methods in amorphous In–Ga–Zn oxides, and not in this film. At 34 sites r²SCAN's search was repeated with twice the effort and another seed. Of their 60 forms, 49 kept their energy within 0.05 eV. Seven came out lower, by up to 0.4 eV (about 30% of r²SCAN's gap), and four higher, by up to 0.75. Forms in five compositions were relaxed again in cells eight times as large, in r²SCAN at the lower cutoff and with no new search. Some bare vacancies then gave their electrons to the band, and fell by 0.4 to 1.5 eV (30% of r²SCAN's gap or more), so the small cell can hold forms that a film wouldn't. They were all three neutral ones whose filled level lay within 0.3 eV of the conduction edge, three of 13 from there to 0.7, and seven of nine at +1 within 0.6, but none of 13 deeper forms. With electrons kept at the defect, 39 levels moved by 0.05 eV (root mean square; 4% of that gap), and 81 formation energies by 0.06, but 20 others, in which more than five atoms move over 0.5 Å, by 0.18 (15%). Where the ionised vacancy barely stays at its site, how far it settles depends on the search. ", "lab_check": "Nothing that this method gives for defects in this film has been checked against measurements. Against six measured amorphous oxides with Sn or Mg, HSE06's gaps were on average 31% too narrow, and HISS's and DD-PBE0's 12 and 15% off (root mean squares). What follows is of the same method in oxides of In, Ga and Zn alone. We found no measured thermodynamic level or formation energy of this defect in an amorphous film, so those and their trends with composition are unchecked. In crystalline ZnO, each method makes the vacancy deep, with no stable +1 charge, as is observed. Its filled level's depth there was 32% (1.0 eV) less than its absorption peak's energy in HSE06, which misses our bar of 0.8 eV, and 9 to 11% less in DD-PBE0 and HISS. With no bar set, 53 neutral vacancies' filled levels in amorphous InGaZnO₄ were compared with the mean optical depths of states in two sorts of transistor, which were put down to vacancies only by comparison with DFT. On average HSE06's were 17 and 31% too shallow, DD-PBE0's 36 and 13% too deep, and HISS's within 15%. HSE06's gap of amorphous InGaZnO₄ is 21% under measured ones, and DD-PBE0's and HISS's are 8 to 9% over.", "cell": {"atoms": "In28 Sn28 O98", "side_Å": 12.58, "film's_density_g/cm³": 6.7}, "site": "cell 4, site 80 (In2Sn2), an O that was chosen at random, apart from its cell's others", "that_O_in_the_perfect_film": {"its_metals_(and_how_many_O_each_has)": "Sn at 2.00 Å (6 O), Sn at 2.10 Å (6 O), In at 2.17 Å (6 O), In at 2.47 Å (6 O)", "Bader_charge_e": -1.33, "electron's_potential_energy_over_the_mean_at_O_eV": 0.0, "atoms_within_3.5_Å_xyz": "O 0.00 0.00 0.00; Sn 1.75 0.70 -0.68; Sn -1.29 1.66 -0.10; In -1.32 -1.71 -0.08; In 0.48 0.36 2.40; O -2.59 0.03 0.14; O 0.69 2.52 -0.42; O -0.64 -1.47 2.16; O 2.28 0.75 1.31; O -0.85 1.93 1.83; O 0.92 0.33 -2.68; O -0.59 -1.92 -2.08; O -1.54 1.47 -2.06; O 2.69 -1.08 -1.10; O 0.30 -3.23 0.02; O 2.20 -2.10 1.38; Sn -1.12 -0.18 -3.20; Sn 1.49 -2.61 -1.59"}, "cell's_gap_eV": {"r²SCAN": 1.22, "HSE06": 2.2, "DD-PBE0": 2.91, "HISS": 3.18, "HSE06, relaxed": 2.26}, "calculated_static_permittivity_in_the_correction": 15.3, "charges": [{"charge": "+2", "starting_structures": "25, of which 2 went to another place or bonding", "has_settled_at_another_O_site": {"its_metals_(and_how_many_O_each_has)": "Sn at 2.08 Å (6 O), Sn at 2.10 Å (5 O), In at 2.22 Å (6 O), Sn at 2.31 Å (6 O)", "Bader_charge_e": -1.3, "electron's_potential_energy_over_the_mean_at_O_eV": -0.79}, "from_the_chosen_site_Å": 3.24, "film's_change": {"furthest_move": "O by 2.83 Å", "move_over_0.5_Å": "4 O and 2 Sn", "bonds_broken": "2 In–O and 6 Sn–O", "bonds_made": "2 In–O and 3 Sn–O"}, "atoms_within_3.5_Å_xyz": "O -0.45 0.39 -1.26; Sn -0.54 -1.63 -0.54; O -0.46 -1.20 1.39; In -1.55 1.63 0.03; O 1.81 1.14 1.20; Sn 0.48 0.28 2.40; O 2.20 -0.64 -1.07; Sn 1.36 1.03 -2.06; O -0.93 1.81 2.08; O 0.35 -2.36 -2.09; O -3.00 0.47 0.96; O -2.48 -1.99 -0.86; O -0.21 3.29 -0.22; In 3.27 -0.43 0.70", "formation_energy_eV": {"r²SCAN": 2.18, "HSE06": 2.19, "DD-PBE0": 2.83, "HISS": 3.2, "HSE06, relaxed": 2.29}, "of_which_the_images'_correction_in_r²SCAN_eV": 0.36, "a_lower_form_one_hop_away": {"hop": "the vacancy moves", "barrier_in_r²SCAN_eV": 0.48, "formation_energy_eV": {"r²SCAN": 1.89, "HSE06": 1.96, "DD-PBE0": 2.61, "HISS": 3.11, "HSE06, relaxed": 2.05}}, "formation_energy_at_the_chosen_site,_before_it_settles_eV": {"r²SCAN": 2.72, "HSE06": 2.71, "DD-PBE0": 3.35, "HISS": 3.77, "HSE06, relaxed": 2.78}}, {"charge": "+1", "starting_structures": "6, of which 6 gave electrons to the conduction band", "no_form": "r²SCAN found none here, and the hybrids weren't tried."}, {"charge": "0", "starting_structures": "86, of which 60 gave electrons to the conduction band and 9 went to another place or bonding", "trapped_electrons": {"of_the_highest_filled_level": "Sn with 4 O has 26% (and gains 0.93 e)"}, "film's_change": {"furthest_move": "O by 0.83 Å", "move_over_0.5_Å": "3 O", "bonds_broken": "3 Sn–O", "bonds_made": "1 In–O and 2 Sn–O"}, "atoms_within_3.5_Å_xyz": "Sn 1.73 0.74 -0.35; Sn -1.19 1.79 -0.19; O -2.33 0.04 -0.05; In -1.57 -1.91 -0.33; O -0.61 -1.38 2.02; O -0.86 1.82 1.78; In 0.41 0.37 2.69; O 0.69 2.71 -0.30; O 2.22 0.75 1.61; O -1.34 1.49 -2.17; O 0.78 -0.42 -2.84; O 0.26 -2.97 -0.45; O 2.89 -0.94 -0.98; O 2.16 -2.08 1.35; Sn 1.69 -2.29 -1.77; O -1.36 -2.04 -2.38", "trapped_electrons'_Kohn–Sham_level_eV": {"r²SCAN": -0.21, "HSE06": -0.65, "DD-PBE0": -1.3, "HISS": -1.1}, "formation_energy_eV": {"r²SCAN": 3.62, "HSE06": 3.43, "DD-PBE0": 3.46, "HISS": 3.99}}], "level_(+2/0)_from_the_conduction_edge_eV": {"r²SCAN": 0.72, "HSE06": 0.62, "DD-PBE0": 0.32, "HISS": 0.4}, "that_level_with_the_lower_forms_one_hop_away_eV": {"r²SCAN": 0.87, "HSE06": 0.73, "DD-PBE0": 0.43, "HISS": 0.44}, "stable_charge_at_the_conduction_edge,_before_any_hop": {"r²SCAN": "+2", "HSE06": "+2", "DD-PBE0": "+2", "HISS": "+2"}, "those_methods_agree_on_it": true, "levels_with_every_charge_at_the_chosen_site_eV": {"(+2/0)": {"r²SCAN": 0.45, "HSE06": 0.36, "DD-PBE0": 0.06, "HISS": 0.11}}, "notes": ["At charge 0, in r²SCAN, the highest filled level lies over the conduction edge or within 0.3 eV of it, so in a larger cell the band may take its electrons.", "At charge 0, relaxing in HSE06 led to another structure, with a move of 0.6 Å, so that has no value.", "At charge 0, r²SCAN's search found a way under 0.2 eV high on which it gives electrons to the conduction band.", "At charge 0, the first starts gave no form, so further ones moved metals or an O by 1 to 3 Å, and how fast this one arises is unknown.", "At charge 0, a start in which the vacancy went to another site lay 0.6 eV lower in the search."], "note_on_the_runs": "A run of rough relaxations has up to four, with the time of all and the steps of the longest.", "run_times": ["rough r²SCAN relaxations of a search, in our DFT code, 46 runs (153 to 154 atoms): 59 to 1,189 s each on 4 vCPUs (AMD EPYC, AMD EPYC 9755, Intel Xeon).", "relaxations with a learned potential, and not DFT, 2 runs (153 atoms): 4 to 7 s each on one shared H100.", "r²SCAN relaxation and single point, in our DFT code, 5 runs (153 to 154 atoms): 275 to 430 s each on 8 vCPUs (AMD EPYC 9755, Intel Xeon).", "single points in HSE06, DD-PBE0, HISS, with the search for lower states, in our DFT code, 4 runs (153 to 154 atoms): 35 to 54 s each on one H100.", "HSE06 relaxation and single point, in our DFT code, 4 runs (153 to 154 atoms): 19 to 31 s each on one H100.", "the molecule O₂ in each method, in our DFT code (2 atoms): 72 s on one H200.", "r²SCAN force constants by finite differences, in our DFT code (154 atoms): 223 s on 8 vCPUs (AMD EPYC 9755).", "single points in r²SCAN, HSE06, DD-PBE0, HISS, with the search for lower states, in our DFT code (154 atoms): 101 s on one H100.", "single points in HSE06, with the search for lower states, in our DFT code (154 atoms): 33 s on one H100."]}